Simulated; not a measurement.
{"formula": "Cs3KMg2F9", "space_group": "P-3m1", "property": "magnetic ground state among collinear orders", "method": {"name": "r²SCAN", "program": "dft", "known_error": "On oxides and halides that come out as metals without a U in our tests, it told rightly whether a magnet has a net moment or is an antiferromagnet in 25 of 44, and gave moments to 32 of 38 that have no magnetic order. Its competing phases and elements may have used any of our builds. Put on one zero, their energies agreed within 0.13 meV per atom in nine of ten, but about one magnetic run in fifty ended in another state."}, "notes": ["The moments are spins alone, and a site's is that within a sphere whose radius is about 0.4 of its atom's shortest bond.", "A label such as Cs1 counts that element's sites, in the structure's order.", "r²SCAN can give a metal moments that are too large, or that the real one lacks, and can choose the wrong order."], "caution": "Some of these results are doubtful; see the notes after them.", "values": {"magnetic_order": "ferromagnetic", "kind_of_order_is_decided_in_this_method": false, "net_moment_μB_per_formula_unit": 1.0, "magnetisation_T": 0.046, "site_moments_μB": {"Cs1": 0.04, "F2": 0.14}, "spin_polarisation_at_fermi_level_percent": -100, "whole_band_gap_of_the_insulating_spin_eV": 8.28, "list_of_orders": [{"order": "parallel spins", "energy_meV_per_magnetic_atom": 0}, {"order": "no moments", "energy_meV_per_magnetic_atom": 13.6}]}, "structure": {"cell": {"a": 6.146, "c": 7.771}, "sites": [["Cs", "1a", 0, 0, 0], ["Cs", "2d", "1/3", "2/3", 0.3412], ["K", "1b", 0, 0, 0.5], ["Mg", "2d", "1/3", "2/3", 0.8634], ["F", "3e", 0.5, 0, 0], ["F", "6i", 0.1865, 0.8135, 0.707]], "relaxed_in": "r²SCAN", "starting_structure": "a calculated one from the Alexandria database"}, "ground_state": {"method": "r²SCAN", "program": "dft", "energy_above_hull_meV_per_atom": 51}, "notes_on_the_results": {"notes": ["By their coarse meshes of k-points, the list's energies can be several meV off.", "The polarisation is averaged over about 0.1 eV, and is negative since it favours the minority spin.", "The magnetic order is undecided, since a rougher run with opposed spins, which are slight within the atomic spheres, ended near or below parallel spins and wasn't followed up. The values are for the lowest of the other states.", "No state is clearly lower than this one, of those found from seven collinear starts. The list's distances and energies, per magnetic atom, are from rougher runs with fewer k-points, on the structure relaxed from parallel spins. With the full k-points, and relaxed only where that promised a gain, the best other state lies 13.9 meV per magnetic atom higher. One rougher run, whose opposed spins are slight within the atomic spheres, ended 3.1 meV per magnetic atom above parallel spins, and isn't counted among the other states. So parallel spins may lead by less or not at all. The atoms that count as magnetic here are 2/3 of the F.", "The ground state's Fermi level lies about 0.1 eV below a gap of about 7.9 eV, with 1 hole between them for every 15 atoms. It is a half-metal, with its gap in the majority spin. The crystal's carriers and moments are those of holes in its anions' p bands. A functional without exact exchange spreads such holes too far, and so can a hybrid on the same symmetric structure. A real crystal would probably trap them, on single anions or in bonds between two, and not be a magnetic metal."]}}